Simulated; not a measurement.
{"formula": "NaZnSiO3(OH)", "space_group": "P2_12_12_1", "property": "Raman spectrum", "method": {"name": "harmonic modes at Γ, from force constants, Born charges and Raman tensors by perturbation theory in r²SCAN, with Placzek's formula for a powder's areas at 532 nm and 300 K, off resonance", "program": "The DFT code, with our own scripts for the modes, their symmetries and their areas", "known_error": "In our tests on 40 insulators, half of 110 measured Raman lines were met within 1.4%, and nine in ten within 7%; the line of largest area was the one that is measured strongest in 8 of 10 crystals (whose spectra we took from memory), and no efficiency was set against a measured one."}, "notes": ["Strongest means of largest area. Widths aren't calculated, and a narrow line may stand taller.", "Only a few kinds of bond are examined in naming a mode's motion, so it may also stretch others.", "Stability away from Γ wasn't calculated.", "The remaining notes are on the crystal's structure and ground state.", "The gap in r²SCAN is typically 20 to 30% too narrow, by our tests."], "values": {"lines_allowed_by_symmetry": 93, "strongest_line_cm-1": 2815, "strongest_line_percent_of_area": 34, "strongest_line_efficiency_1e-9_per_cm_per_sr": 53, "total_efficiency_1e-9_per_cm_per_sr": 160, "lines": [{"frequency_cm-1": 67, "symmetry": "A", "area_percent_of_strongest": 2, "kinetic_energy_and_motion": "O 42%, Zn 39%"}, {"frequency_cm-1": 82, "symmetry": "B1", "area_percent_of_strongest": "<1", "kinetic_energy_and_motion": "O 54%, Zn 35%"}, {"frequency_cm-1": 88, "symmetry": "A", "area_percent_of_strongest": "<1", "kinetic_energy_and_motion": "Zn 41%, O 37%, Si 16%"}, {"frequency_cm-1": 98, "symmetry": "B3", "area_percent_of_strongest": 3, "kinetic_energy_and_motion": "Zn 46%, O 36%, Na 16%"}, {"frequency_cm-1": 100, "symmetry": "A", "area_percent_of_strongest": 1, "kinetic_energy_and_motion": "Na 49%, Zn 24%, O 19%"}, {"frequency_cm-1": 100, "symmetry": "B2", "area_percent_of_strongest": "<1", "kinetic_energy_and_motion": "Na 43%, O 38%, Zn 16%"}, {"frequency_cm-1": 107, "symmetry": "B1", "area_percent_of_strongest": "<1", "kinetic_energy_and_motion": "O 38%, Zn 24%, Na 20%"}, {"frequency_cm-1": 121, "symmetry": "B2", "area_percent_of_strongest": 1, "kinetic_energy_and_motion": "Zn 40%, O 29%, Na 21%"}, {"frequency_cm-1": 123, "symmetry": "B1", "area_percent_of_strongest": "<1", "kinetic_energy_and_motion": "Na 68%, Zn 16%"}, {"frequency_cm-1": 124, "symmetry": "B3", "area_percent_of_strongest": "<1", "kinetic_energy_and_motion": "Na 41%, O 39%, Zn 17%"}, {"frequency_cm-1": 125, "symmetry": "A", "area_percent_of_strongest": "<1", "kinetic_energy_and_motion": "O 45%, Na 26%, Zn 24%"}, {"frequency_cm-1": 140, "symmetry": "B2", "area_percent_of_strongest": "<1", "kinetic_energy_and_motion": "Na 42%, O 36%"}, {"frequency_cm-1": 143, "symmetry": "B3", "area_percent_of_strongest": "<1", "kinetic_energy_and_motion": "Na 48%, O 24%, Zn 23%"}, {"frequency_cm-1": 146, "symmetry": "A", "area_percent_of_strongest": 2, "kinetic_energy_and_motion": "Na 57%, O 26%"}, {"frequency_cm-1": 151, "symmetry": "B3", "area_percent_of_strongest": "<1", "kinetic_energy_and_motion": "Na 39%, O 33%, Zn 26%"}, {"frequency_cm-1": 154, "symmetry": "A", "area_percent_of_strongest": 3, "kinetic_energy_and_motion": "Na 79%"}, {"frequency_cm-1": 155, "symmetry": "B1", "area_percent_of_strongest": "<1", "kinetic_energy_and_motion": "O 38%, Na 33%"}, {"frequency_cm-1": 157, "symmetry": "B2", "area_percent_of_strongest": "<1", "kinetic_energy_and_motion": "Na 86%"}, {"frequency_cm-1": 166, "symmetry": "B2", "area_percent_of_strongest": "<1", "kinetic_energy_and_motion": "O 40%, Zn 24%, Na 20%"}, {"frequency_cm-1": 168, "symmetry": "A", "area_percent_of_strongest": 14, "kinetic_energy_and_motion": "Zn 57%, O 30%"}, {"frequency_cm-1": 170, "symmetry": "B1", "area_percent_of_strongest": "<1", "kinetic_energy_and_motion": "Na 58%, Zn 26%"}, {"frequency_cm-1": 173, "symmetry": "B3", "area_percent_of_strongest": "<1", "kinetic_energy_and_motion": "Na 56%, O 34%"}, {"frequency_cm-1": 182, "symmetry": "B2", "area_percent_of_strongest": "<1", "kinetic_energy_and_motion": "Zn 55%, O 36%"}, {"frequency_cm-1": 183, "symmetry": "B3", "area_percent_of_strongest": "<1", "kinetic_energy_and_motion": "O 60%, Na 20%, Si 19%"}, {"frequency_cm-1": 186, "symmetry": "B1", "area_percent_of_strongest": "<1", "kinetic_energy_and_motion": "Na 56%, Zn 24%, O 17%"}, {"frequency_cm-1": 187, "symmetry": "A", "area_percent_of_strongest": 2, "kinetic_energy_and_motion": "Na 42%, O 38%"}, {"frequency_cm-1": 189, "symmetry": "B3", "area_percent_of_strongest": "<1", "kinetic_energy_and_motion": "Zn 53%, Na 25%, O 21%"}, {"frequency_cm-1": 194, "symmetry": "B2", "area_percent_of_strongest": "<1", "kinetic_energy_and_motion": "Na 60%, O 30%"}, {"frequency_cm-1": 202, "symmetry": "B1", "area_percent_of_strongest": "<1", "kinetic_energy_and_motion": "O 76%; turns HSiO₄ groups"}, {"frequency_cm-1": 218, "symmetry": "B3", "area_percent_of_strongest": "<1", "kinetic_energy_and_motion": "Zn 33%, O 32%, Na 30%"}, {"frequency_cm-1": 226, "symmetry": "A", "area_percent_of_strongest": "<1", "kinetic_energy_and_motion": "O 62%, Zn 15%"}, {"frequency_cm-1": 229, "symmetry": "B1", "area_percent_of_strongest": "<1", "kinetic_energy_and_motion": "Zn 42%, O 35%, Na 20%"}, {"frequency_cm-1": 238, "symmetry": "B2", "area_percent_of_strongest": "<1", "kinetic_energy_and_motion": "O 71%, Zn 21%"}, {"frequency_cm-1": 249, "symmetry": "A", "area_percent_of_strongest": 2, "kinetic_energy_and_motion": "O 82%"}, {"frequency_cm-1": 258, "symmetry": "B3", "area_percent_of_strongest": "<1", "kinetic_energy_and_motion": "O 61%, Zn 25%"}, {"frequency_cm-1": 260, "symmetry": "B2", "area_percent_of_strongest": "<1", "kinetic_energy_and_motion": "O 70%, Zn 20%"}, {"frequency_cm-1": 262, "symmetry": "B1", "area_percent_of_strongest": "<1", "kinetic_energy_and_motion": "O 67%, Zn 17%"}, {"frequency_cm-1": 293, "symmetry": "A", "area_percent_of_strongest": 2, "kinetic_energy_and_motion": "O 61%, Zn 25%"}, {"frequency_cm-1": 301, "symmetry": "B2", "area_percent_of_strongest": "<1", "kinetic_energy_and_motion": "O 58%, Zn 25%"}, {"frequency_cm-1": 309, "symmetry": "B3", "area_percent_of_strongest": "<1", "kinetic_energy_and_motion": "O 61%, Si 35%; shifts HSiO₄ groups"}, {"frequency_cm-1": 328, "symmetry": "A", "area_percent_of_strongest": 15, "kinetic_energy_and_motion": "O 76%; turns HSiO₄ groups"}, {"frequency_cm-1": 328, "symmetry": "B1", "area_percent_of_strongest": "<1", "kinetic_energy_and_motion": "O 59%, Zn 27%"}, {"frequency_cm-1": 330, "symmetry": "B2", "area_percent_of_strongest": "<1", "kinetic_energy_and_motion": "O 72%"}, {"frequency_cm-1": 334, "symmetry": "B3", "area_percent_of_strongest": "<1", "kinetic_energy_and_motion": "O 64%, Si 20%"}, {"frequency_cm-1": 346, "symmetry": "B1", "area_percent_of_strongest": "<1", "kinetic_energy_and_motion": "O 76%, Si 16%"}, {"frequency_cm-1": 379, "symmetry": "B1", "area_percent_of_strongest": "<1", "kinetic_energy_and_motion": "O 80%; bends HSiO₄ groups"}, {"frequency_cm-1": 384, "symmetry": "B3", "area_percent_of_strongest": "<1", "kinetic_energy_and_motion": "O 87%; bends HSiO₄ groups"}, {"frequency_cm-1": 393, "symmetry": "A", "area_percent_of_strongest": 3, "kinetic_energy_and_motion": "O 79%; bends HSiO₄ groups"}, {"frequency_cm-1": 396, "symmetry": "B2", "area_percent_of_strongest": "<1", "kinetic_energy_and_motion": "O 80%; bends HSiO₄ groups"}, {"frequency_cm-1": 432, "symmetry": "A", "area_percent_of_strongest": 15, "kinetic_energy_and_motion": "O 76%, Si 21%; bends HSiO₄ groups"}, {"frequency_cm-1": 439, "symmetry": "B2", "area_percent_of_strongest": "<1", "kinetic_energy_and_motion": "O 78%, Si 19%; bends HSiO₄ groups"}, {"frequency_cm-1": 446, "symmetry": "B1", "area_percent_of_strongest": "<1", "kinetic_energy_and_motion": "O 85%; bends HSiO₄ groups"}, {"frequency_cm-1": 454, "symmetry": "B3", "area_percent_of_strongest": "<1", "kinetic_energy_and_motion": "O 88%; bends HSiO₄ groups"}, {"frequency_cm-1": 487, "symmetry": "A", "area_percent_of_strongest": 24, "kinetic_energy_and_motion": "O 68%, Si 26%; bends HSiO₄ groups"}, {"frequency_cm-1": 501, "symmetry": "B2", "area_percent_of_strongest": "<1", "kinetic_energy_and_motion": "O 70%, Si 21%; bends HSiO₄ groups"}, {"frequency_cm-1": 504, "symmetry": "B1", "area_percent_of_strongest": "<1", "kinetic_energy_and_motion": "O 67%, Si 29%; bends HSiO₄ groups"}, {"frequency_cm-1": 511, "symmetry": "B3", "area_percent_of_strongest": "<1", "kinetic_energy_and_motion": "O 75%, Si 19%; bends HSiO₄ groups"}, {"frequency_cm-1": 517, "symmetry": "A", "area_percent_of_strongest": 2, "kinetic_energy_and_motion": "O 84%; bends HSiO₄ groups"}, {"frequency_cm-1": 525, "symmetry": "B2", "area_percent_of_strongest": "<1", "kinetic_energy_and_motion": "O 79%, Si 17%; bends HSiO₄ groups"}, {"frequency_cm-1": 546, "symmetry": "B3", "area_percent_of_strongest": "<1", "kinetic_energy_and_motion": "O 90%; bends HSiO₄ groups"}, {"frequency_cm-1": 550, "symmetry": "B1", "area_percent_of_strongest": "<1", "kinetic_energy_and_motion": "O 75%, Si 17%; bends HSiO₄ groups"}, {"frequency_cm-1": 562, "symmetry": "B3", "area_percent_of_strongest": "<1", "kinetic_energy_and_motion": "O 75%, Si 19%; bends HSiO₄ groups"}, {"frequency_cm-1": 568, "symmetry": "A", "area_percent_of_strongest": "<1", "kinetic_energy_and_motion": "O 77%, Si 19%; bends HSiO₄ groups"}, {"frequency_cm-1": 583, "symmetry": "B2", "area_percent_of_strongest": "<1", "kinetic_energy_and_motion": "O 85%; bends HSiO₄ groups"}, {"frequency_cm-1": 584, "symmetry": "B1", "area_percent_of_strongest": "<1", "kinetic_energy_and_motion": "O 89%; bends HSiO₄ groups"}, {"frequency_cm-1": 813, "symmetry": "B1", "area_percent_of_strongest": "<1", "kinetic_energy_and_motion": "O 81%; stretches Si–O"}, {"frequency_cm-1": 822, "symmetry": "B2", "area_percent_of_strongest": "<1", "kinetic_energy_and_motion": "O 79%, Si 17%; stretches Si–O"}, {"frequency_cm-1": 823, "symmetry": "A", "area_percent_of_strongest": 30, "kinetic_energy_and_motion": "O 82%; stretches Si–O"}, {"frequency_cm-1": 828, "symmetry": "B3", "area_percent_of_strongest": "<1", "kinetic_energy_and_motion": "O 90%; stretches Si–O"}, {"frequency_cm-1": 886, "symmetry": "B2", "area_percent_of_strongest": "<1", "kinetic_energy_and_motion": "O 73%, Si 24%; stretches Si–O symmetrically"}, {"frequency_cm-1": 887, "symmetry": "B1", "area_percent_of_strongest": "<1", "kinetic_energy_and_motion": "O 67%, Si 32%; stretches Si–O"}, {"frequency_cm-1": 910, "symmetry": "A", "area_percent_of_strongest": 16, "kinetic_energy_and_motion": "O 68%, Si 31%; stretches Si–O"}, {"frequency_cm-1": 922, "symmetry": "A", "area_percent_of_strongest": 6, "kinetic_energy_and_motion": "O 63%, Si 35%; stretches Si–O"}, {"frequency_cm-1": 924, "symmetry": "B2", "area_percent_of_strongest": 1, "kinetic_energy_and_motion": "O 58%, Si 41%; stretches Si–O antisymmetrically"}, {"frequency_cm-1": 930, "symmetry": "B3", "area_percent_of_strongest": 2, "kinetic_energy_and_motion": "O 62%, Si 37%; stretches Si–O symmetrically"}, {"frequency_cm-1": 931, "symmetry": "B1", "area_percent_of_strongest": "<1", "kinetic_energy_and_motion": "O 59%, Si 38%; stretches Si–O"}, {"frequency_cm-1": 942, "symmetry": "B3", "area_percent_of_strongest": "<1", "kinetic_energy_and_motion": "O 58%, Si 42%; stretches Si–O antisymmetrically"}, {"frequency_cm-1": 943, "symmetry": "A", "area_percent_of_strongest": 5, "kinetic_energy_and_motion": "O 58%, Si 41%; stretches Si–O antisymmetrically"}, {"frequency_cm-1": 954, "symmetry": "B1", "area_percent_of_strongest": "<1", "kinetic_energy_and_motion": "O 59%, Si 40%; stretches Si–O antisymmetrically"}, {"frequency_cm-1": 962, "symmetry": "B2", "area_percent_of_strongest": "<1", "kinetic_energy_and_motion": "O 56%, Si 38%; stretches Si–O antisymmetrically"}, {"frequency_cm-1": 984, "symmetry": "B3", "area_percent_of_strongest": "<1", "kinetic_energy_and_motion": "H 37%, O 34%, Si 29%; stretches Si–O antisymmetrically"}, {"frequency_cm-1": 1031, "symmetry": "B1", "area_percent_of_strongest": "<1", "kinetic_energy_and_motion": "H 91%; bends HSiO₄ groups"}, {"frequency_cm-1": 1033, "symmetry": "B2", "area_percent_of_strongest": "<1", "kinetic_energy_and_motion": "H 88%; bends HSiO₄ groups"}, {"frequency_cm-1": 1034, "symmetry": "A", "area_percent_of_strongest": 1, "kinetic_energy_and_motion": "H 90%; bends HSiO₄ groups"}, {"frequency_cm-1": 1061, "symmetry": "B3", "area_percent_of_strongest": "<1", "kinetic_energy_and_motion": "H 60%, O 28%; bends HSiO₄ groups"}, {"frequency_cm-1": 1221, "symmetry": "A", "area_percent_of_strongest": "<1", "kinetic_energy_and_motion": "H 96%; bends HSiO₄ groups"}, {"frequency_cm-1": 1227, "symmetry": "B3", "area_percent_of_strongest": "<1", "kinetic_energy_and_motion": "H 92%; bends HSiO₄ groups"}, {"frequency_cm-1": 1234, "symmetry": "B2", "area_percent_of_strongest": "<1", "kinetic_energy_and_motion": "H 94%; bends HSiO₄ groups"}, {"frequency_cm-1": 1239, "symmetry": "B1", "area_percent_of_strongest": "<1", "kinetic_energy_and_motion": "H 93%; bends HSiO₄ groups"}, {"frequency_cm-1": 2815, "symmetry": "A", "area_percent_of_strongest": 100, "kinetic_energy_and_motion": "H 93%; stretches O–H"}, {"frequency_cm-1": 2821, "symmetry": "B2", "area_percent_of_strongest": "<1", "kinetic_energy_and_motion": "H 93%; stretches O–H"}, {"frequency_cm-1": 2873, "symmetry": "B3", "area_percent_of_strongest": 16, "kinetic_energy_and_motion": "H 93%; stretches O–H"}, {"frequency_cm-1": 2894, "symmetry": "B1", "area_percent_of_strongest": 6, "kinetic_energy_and_motion": "H 93%; stretches O–H"}], "optical_modes_by_where_symmetry_allows_them": {"Raman": "24A", "Raman and infrared": "23B1 + 23B2 + 23B3"}, "mean_electronic_permittivity": 2.61}, "structure": {"cell": {"a": 5.143, "b": 7.648, "c": 9.359}, "sites": [["Na", "4a", 0.0263, 0.2085, 0.3342], ["Zn", "4a", 0.0224, 0.1102, 0.9897], ["H", "4a", 0.0252, 0.2815, 0.6232], ["Si", "4a", 0.0111, 0.4853, 0.8386], ["O", "4a", 0.0815, 0.9625, 0.8263], ["O", "4a", 0.107, 0.1683, 0.5912], ["O", "4a", 0.1321, 0.832, 0.5691], ["O", "4a", 0.1752, 0.5187, 0.3501]], "relaxed_in": "r²SCAN", "starting_structure": "a calculated one from the Materials Project"}, "ground_state": {"method": "r²SCAN", "program": "dft", "energy_above_hull_meV_per_atom": 0, "magnetic_order": "none"}, "notes_on_the_results": {"notes": ["In the vibration at 2815 cm⁻¹, with the largest move of an atom taken as 0.1 Å, the first-order changes of length include +0.11 Å for O–H (1.01 Å long).", "For the three strongest lines, the sites with at least 15% of the kinetic energy are: H (93%) in the A line at 2815 cm⁻¹; O2 (50%) in the A line at 823 cm⁻¹; O4 (28%), Si (26%) and O1 (20%) in the A line at 487 cm⁻¹. An element's sites are numbered in the structure's order.", "Polar modes are given at their transverse frequencies, with only the Raman area that is scattered within about 15 cm⁻¹ of those. Their longitudinal and oblique waves scatter at other frequencies, up to 2924 cm⁻¹, and are left out of the lines, the total and the shares."]}, "run_times": {"this_property": ["r²SCAN DFPT Γ-point phonons, permittivity and Born charges with their ground state (32 atoms, 45 k-points, further k-points of its own for the field's response): 3.9 min on 16 vCPUs (Intel Xeon).", "r²SCAN DFPT Raman tensors and χ⁽²⁾ with their ground state (32 atoms, 12 k-points, 45-point k-mesh for the density and further k-points of its own for the field's response): 1.7 min on 16 vCPUs (Intel Xeon).", "Together these used 89 vCPU-minutes."]}}